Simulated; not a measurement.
{"formula": "LaBiS", "space_group": "P4/nmm", "property": "orbital make-up of the electronic states", "method": {"name": "r²SCAN+rVV10, with Löwdin's projections of the states", "program": "our DFT code", "known_error": "In our tests on 61 crystals, our DFT code and VASP agreed within 0.05 eV on a centre and 1 point on a share nine times in ten, but another choice of orbitals often changes a share by 10 to 60% of itself, and typically moves a centre by 0.1 eV, or by 0.3 for an early metal's d and 0.7 for a metal's p."}, "notes": ["Our DFT code projects the states on free atoms' orbitals, made orthogonal by Löwdin's method, and our own script averages over energy, so counts and shares are approximate.", "A shell's centre is the mean energy of the middle 80% of its filled states, over all its element's atoms, and its marks are the means around their 10% and 90% points. Its count includes its share of the bonds, so a formally empty shell has one too.", "Energies are from the Fermi level, and states are counted down to −12 eV, or −17 for La 5d, Bi 6s, Bi 6p and S 3p. A shell may have gaps between its marks, so its centre is a mean and needn't be a level. Weight in a distant band can pull a mark far out, and the centre too.", "Densities of states are of both spins, and are converged to about 5%, except beside narrow peaks and in dips. Those at the Fermi level are averaged over about 0.1 eV, so beside a steep edge they take in its tail.", "The rest of the states lies in shells that aren't named, such as most elements' outer s, or in no orbital, as between the atoms. Most metals' empty p shells aren't projected on, so their neighbours' counts and shares take in part of that weight.", "The d shell of La is wide enough to take in part of the neighbours' states, so its weight in the filled states and at the Fermi level can be too high.", "The f shell of La is empty in the free atom, so its count is mixed in from other states, and its weight in the filled states and at the Fermi level depends much on the projection.", "These states are calculated without spin–orbit coupling, which would split Bi 6p."], "caution": "Some of these results are doubtful; see the notes after them.", "values": {"filled_shells": {"La 5d": {"electrons_per_atom": 1.8, "centre_eV": null, "lower_mark_eV": null, "upper_mark_eV": -0.9}, "La 4f": {"electrons_per_atom": 0.2, "centre_eV": -2.13, "lower_mark_eV": -3.7, "upper_mark_eV": -0.6}, "Bi 6s": {"electrons_per_atom": 1.7, "centre_eV": -10.83, "lower_mark_eV": -12.9, "upper_mark_eV": -6.0}, "Bi 6p": {"electrons_per_atom": 3.3, "centre_eV": -2.63, "lower_mark_eV": null, "upper_mark_eV": -0.8}, "S 3p": {"electrons_per_atom": 4.7, "centre_eV": -3.31, "lower_mark_eV": -4.3, "upper_mark_eV": -2.1}}, "states_at_the_fermi_level_per_eV_per_atom": 0.11, "mean_states_per_eV_per_atom_in_ranges_from_the_fermi_level": {"−1.5 to 0 eV": 0.39, "−0.3 to 0 eV": 0.093, "0 to 0.3 eV": 0.053, "0 to 1.5 eV": 0.23}, "shares_at_the_fermi_level_percent": {"Bi 6p": 49, "La 5d": 34, "Bi 6s": 7, "La 4f": 5, "S 3p": 2, "the rest": 3}, "states_at_the_fermi_level_per_eV_per_atom_of_its_element": {"La 5d": 0.11, "La 4f": 0.017, "Bi 6s": 0.024, "Bi 6p": 0.16, "S 3p": 0.007}}, "structure": {"origin_choice": 2, "cell": {"a": 4.28, "c": 9.083}, "sites": [["La", "2c", 0.25, 0.25, 0.3126], ["Bi", "2a", 0.75, 0.25, 0], ["S", "2c", 0.25, 0.25, 0.6286]], "relaxed_in": "r²SCAN+rVV10", "starting_structure": "a calculated one from the Alexandria database"}, "ground_state": {"method": "r²SCAN+rVV10", "program": "our DFT code", "energy_above_hull_meV_per_atom": 0, "magnetic_order": "none"}, "notes_on_the_results": {"notes": ["Part of La 5d lies far down, among the s bands, which pull its lower mark down to −10.5 eV, and can pull its centre too, which comes out at −3.49 eV, so neither is given as a value.", "Part of Bi 6p lies far down, among the s bands, which pull its lower mark down to −7.1 eV, so that isn't given as a value.", "Averaged over about 0.1 eV, the curve that gives the ranges' means has 0.047 at its own Fermi level, so the figures at the Fermi level depend much on how the states are smeared and sampled.", "Within 1.5 eV of the Fermi level the density of states, per eV and atom and averaged over about 0.1 eV, is highest (0.71) at −1.35 eV. It stays above half of that from −1.93 to −0.53 eV, which reaches beyond those 1.5 eV. Within 1.5 eV of the Fermi level it is lowest (0.043) at +0.05 eV.", "The remaining notes are on the crystal's structure and ground state.", "Spin–orbit coupling takes the ground state's density of states at the Fermi level from 0.11 to 0.16 per eV per atom."]}, "run_times": {"this_property": ["Our DFT code, r²SCAN+rVV10 single point with density of states (6 atoms, 256 k-points, 1,800-point k-mesh for the density of states): 10 s on 16 vCPUs (AMD EPYC)."]}}